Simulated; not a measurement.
{"formula": "ZrMnIn5", "space_group": "P4/mmm", "property": "electric field gradients and quadrupole couplings", "method": {"name": "r²SCAN", "program": "dft", "known_error": "In our tests on 74 crystals, none a known magnet or with a U, 83 quadrupole couplings lay typically 10% from the measured ones, but small ones can be far off, and in four salts with nearly degenerate d orbitals Fe's Mössbauer splittings were mostly 1.6 to 3 times too large."}, "notes": ["The gradients are for atoms at rest. Vzz is the tensor's principal value of largest size. A coupling is the size of eQVzz/h, for the isotope's tabulated quadrupole moment Q (Stone, IAEA, INDC(NDS)-0833, 2021). A site's number counts its element's sites in the structure's order.", "Spin–orbit coupling is left out, which can move the gradients at and beside In. In our tests it moved some heavy elements' by next to nothing, and Bi's in Bi₂Se₃ by over half.", "The gradients are those of the magnetic state, whose order, uneven filling of the orbitals or slight distortion can give a site a gradient or an asymmetry that the structure's symmetry forbids. Where it makes a site's atoms differ, the largest is given. An NQR line leaves out the hyperfine field of that order, which would split it.", "The remaining notes are on the crystal's structure and ground state.", "r²SCAN can give a metal moments that are too large, or that the real one lacks, and can choose the wrong order."], "caution": "Some of these results are doubtful; see the notes after them.", "values": {"sites": {"Zr": {"Vzz_1e21_V_per_m2": -1.64, "asymmetry": 0.0, "isotope": "91Zr", "quadrupole_coupling_size_MHz": 6.97, "highest_NQR_line_MHz": 2.09}, "Mn": {"Vzz_1e21_V_per_m2": 0.99, "asymmetry": 0.0, "isotope": "55Mn", "quadrupole_coupling_size_MHz": 7.92, "highest_NQR_line_MHz": 2.38}, "In1": {"Vzz_1e21_V_per_m2": 11.2, "asymmetry": 0.0, "Vzz_axis": "along c", "isotope": "115In", "quadrupole_coupling_size_MHz": 209, "highest_NQR_line_MHz": 34.8}, "In2": {"Vzz_1e21_V_per_m2": 16.3, "asymmetry": 0.45, "Vzz_axis": "at right angles to c", "isotope": "115In", "quadrupole_coupling_size_MHz": 304, "highest_NQR_line_MHz": 49.8}}}, "structure": {"cell": {"a": 4.526, "c": 7.574}, "sites": [["Zr", "1a", 0, 0, 0], ["Mn", "1b", 0, 0, 0.5], ["In", "1c", 0.5, 0.5, 0], ["In", "4i", 0, 0.5, 0.2947]], "relaxed_in": "r²SCAN", "starting_structure": "a guess, made by putting other elements into a known structure and scaling its cell"}, "ground_state": {"method": "r²SCAN", "program": "dft", "energy_above_hull_meV_per_atom": 46, "magnetic_order": "antiferromagnetic"}, "notes_on_the_results": {"notes": ["By Löwdin's projections, In1's p orbital along the axis of Vzz holds 0.59 electrons, and the two across it 0.75 each on average; In2's p orbital along the axis of Vzz holds 0.57 electrons, and the two across it 0.79 each on average. These counts move charge from anions to cations, so they compare only between sites with like neighbours, and to about 0.03 electron. In our tests such counts followed large changes of a gradient, but not always those of about 10%.", "At Zr and Mn, a coarser mesh of k-points may change the gradient by up to a quarter, or by 0.04 × 10²¹ V/m² where it is small."]}, "run_times": {"this_property": ["r²SCAN single point with electric field gradients, 2 runs (14 atoms, spin-polarised): 27 s (288 k-points) and 32 s (600 k-points) on 16 vCPUs (AMD EPYC).", "r²SCAN single point (14 atoms, 288 k-points, spin-polarised): 21 s on 16 vCPUs (AMD EPYC).", "Together these used 21 vCPU-minutes."]}}